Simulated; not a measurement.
{"property": "migration barrier, by several methods", "host": "ZnS", "host_structure": "zinc-blende", "defect": "interstitial Ru", "charge": 0, "unpaired_electrons": 2, "definition": "The highest point of the lowest path that was found on which the guest can travel without end in at least one direction, counted from the defect's lowest form (a form is a relaxed local minimum), at a fixed charge and spin. As for diffusion in equilibrium, the path needn't pass through that form, though a guest that starts there has to get out of it first. The guest may take a host atom's site while that atom stays beside it (within 3.3 Å for the lowest form, unless the path has a lower one, and about 4.7 Å on the way, or 0.3 Å more in the larger cell). It leaves out the energy to form the defect, and any trapping at others. That path is r²SCAN's, for travel in all three dimensions. A rough first look in r²SCAN tried the charges +4, +3, +2, +1 and 0. This one was taken as the lowest of those over part of the gap. It needn't be the stable one at a given Fermi level.", "in_every_method": "The structures are r²SCAN's, in fixed supercells on the host's r²SCAN lattice, and the other methods' values are at those. A method shares the doubts of those that it builds on. There is no zero-point, thermal or spin–orbit term, and the two functionals have no added dispersion term. The number of unpaired electrons is held.", "check_against_measurements": "Only the two functionals were set against measurements of anything like this defect. The search can miss a lower form or path, which no later method would mend, and a measured barrier can include trapping or be along a harder direction.", "methods": [{"method": "r²SCAN", "program": "dft", "how": "Plane-wave PAW DFT, on the host's r²SCAN lattice, with the supercell fixed and all atoms free. Forms were relaxed from many starts and joined by climbing-image elastic bands, in r²SCAN at 420 eV, in 64 sites with 2×2×2 k-points. The search then went on from its low forms and hops in 216 sites with one mean-value k-point. In all it took 66 relaxations and 26 bands in r²SCAN. r²SCAN's barrier is from single points on the deciding structures, at 520 eV with 2×2×2 k-points. Those runs were made earlier, and aren't among the times below.", "known_error": "It missed 10 loosely measured barriers of interstitials, most in nitrides, by 0.43 eV on average (at worst 1.15 too low).", "barrier_eV": 0.65}, {"method": "HSE06", "program": "dft", "how": "r²SCAN's value, plus the change from r²SCAN to HSE06 in self-consistent single points, in 64 sites at 520 eV with 2×2×2 k-points.", "known_error": "With its own structures it did about as well as r²SCAN on those.", "barrier_eV": 0.7}, {"method": "RPA+ on r²SCAN's orbitals", "program": "dft", "how": "r²SCAN's value, plus the change from r²SCAN to exact exchange with random-phase correlation and a local short-range correction, evaluated once on r²SCAN's orbitals. That is for the whole cell of 64 sites at 500 eV, without the cores' correlation, at the one k-point (½, ½, 0).", "known_error": "It wasn't checked on this sort of defect, and was no nearer than r²SCAN to other guests' measured barriers. Another k-point moved its change by up to 0.24 eV in a test with a small gap, and by 0.03 or less in four others.", "barrier_eV": 0.71, "each_run_with_its_scf": ["21.5 minutes on 32 vCPUs, with 25 GiB", "28.4 minutes on 32 vCPUs, with 25 GiB"]}, {"method": "RPA+ on HSE06's orbitals", "program": "dft", "how": "HSE06's value, plus the change from HSE06 to exact exchange with random-phase correlation and a local short-range correction, evaluated once on HSE06's orbitals. That is for the whole cell of 64 sites at 500 eV, without the cores' correlation, at the one k-point (½, ½, 0).", "known_error": "It wasn't checked on this sort of defect, and was no nearer than r²SCAN to other guests' measured barriers. Other k-points moved its change by up to 0.05 eV in five hops in Si and Ge.", "barrier_eV": 0.72, "each_run_with_its_scf": ["32.4 minutes on 32 vCPUs, with 35 GiB", "29.2 minutes on 32 vCPUs, with 35 GiB"]}, {"method": "CCSD(T) embedded in RPA+", "program": "dft", "how": "The value in RPA+ on HSE06's orbitals, plus the change when coupled cluster with singles, doubles and perturbative triples replaces it for a region around the defect, in the same cell and at the same k-point. It keeps about 8 to 11 virtual natural orbitals for each occupied one, with an MP2 correction for more. The rest of the crystal stays in RPA+.", "known_error": "It wasn't checked on this sort of defect, and was no nearer than r²SCAN to other guests' measured barriers. A larger region or more virtual orbitals moved it by up to 0.03 eV in five simple closed-shell hops.", "why_null": "It wasn't run, since a region of whole shells, with all the nearest neighbours of the atoms that change, would have over about 33 occupied orbitals, the limit that was set for these machines' memory.", "barrier_eV": null}], "structures": {"about": "r²SCAN's places in the smaller cell, in Å, of the atoms near the change, at the minimum and then at the saddle, where like atoms are paired by nearness. The saddle needn't lie beside the minimum, so the arrows needn't show a single hop, and an atom's periodic image may be nearer to the guest than the place that is shown.", "unit_cell_ang": [[5.389, 0.0, 0.0], [0.0, 5.389, 0.0], [0.0, 0.0, 5.389]], "supercell_ang": [[0.0, -10.778, 0.0], [-10.778, 0.0, 0.0], [0.0, 0.0, -10.778]], "atoms": ["Ru 0.00 0.00 0.00 → 0.13 0.79 -0.79", "S 0.00 2.73 0.01 → 0.13 2.86 0.22", "S 0.00 0.00 -2.73 → 0.13 -0.22 -2.86", "Zn -1.45 1.44 -1.44 → -1.88 1.59 -1.59", "Zn 1.45 -1.46 -1.43 → 1.43 -1.51 -1.36", "Zn 1.45 1.44 1.45 → 1.43 1.36 1.51", "Zn -1.45 -1.45 1.45 → -1.23 -1.24 1.24", "S 2.74 0.00 0.01 → 2.72 -0.03 0.03", "S -2.74 -0.01 0.01 → -2.76 0.02 -0.02", "S 0.00 -0.01 2.74 → 0.02 0.00 2.77", "S 0.00 -2.74 0.01 → 0.02 -2.77 0.00"]}, "run_times": ["r²SCAN single point, in the DFT code, 2 runs (65 atoms): 41 to 46 s each on 16 vCPUs (AMD EPYC).", "HSE06 single point, in the DFT code, 2 runs (65 atoms): 234 to 561 s each on 16 vCPUs (AMD EPYC, Intel Xeon).", "RPA+ single point on r²SCAN's orbitals, in the DFT code, 2 runs (65 atoms): 1,294 to 1,705 s each on 32 vCPUs (AMD EPYC, Intel Xeon).", "RPA+ single point on HSE06's orbitals, in the DFT code, 2 runs (65 atoms): 1,751 to 1,943 s each on 32 vCPUs (AMD EPYC)."]}